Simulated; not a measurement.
{"material": "amorphous Ta₂O₅", "defect": "interstitial Ni", "method": "These results are calculated by density functional theory, in the hybrid HSE06 unless a key names another functional. The film is modelled by 6 periodic cells, with no surface, which were chosen from 8 for a low energy and a wide gap. First the learned potential PET-MAD-S 1.6 quenched them from the melt at about 70 K/ps, with springs to keep hot anions from pairing. r²SCAN then aged each by keeping whichever of over 100 local disturbances lowered it, and r²SCAN+rVV10 relaxed it to zero stress. Plain r²SCAN then relaxed its atoms once more. Each site is a random hollow of a cell. The film only relaxes about the defect, and isn't melted or annealed with it, so an impurity that was there during growth may be bonded otherwise. The search can move the defect by a bond or more, and to another place at each charge. Our plane-wave PAW DFT code relaxed each charge at fixed volume and spin, first in r²SCAN (500 eV) from distorted starts and from the neighbouring charges' structures, and then in HSE06 (450 eV) from the best of those, and at some sites also from the bond that two holes make in the cell with nothing added, at Γ. Spin–orbit coupling and zero-point motion are left out. Charged cells have Kumagai and Oba's correction, and vertical levels that of Gake et al., both in our own code, with the film's dielectric constants from perturbation theory in r²SCAN, at Γ in one to three of its cells. A carrier that is trapped away from the defect gets a point charge of its own, even in a neutral cell. Where such a neutral has one pair and no spin, the defect's point charge is shifted by the dipole of the ions' moves. With a distant carrier the correction is rough, and can be off by more than the error stated below.", "known_error": "In our tests, mostly on vacancies, H and main-group guests in oxides and nitrides, a site's thermodynamic level in HSE06 moved by 0.05 eV in VASP at the same structures (root mean square), by 0.2 in a cell four times as large, and by 0.2 with 60% more starts, which moved a mean of six sites by 0.1. Most hardly moved, and a few by 1 eV or more. Those starts moved HSE06's vertical levels by 0.4 eV, and formation energies in both HSE06 and r²SCAN by 0.2, apart from two sites in Si₃N₄. Where we compared them, HSE06's gaps of such cells lay from about 1.5 eV under measured ones (SiO₂ and AlN) to about 1 over (Nb₂O₅), so whether a level near an edge is in a real film's gap isn't settled.", "check_against_measurements": "In HSE06, eleven vertical levels in amorphous oxides were 0.9 eV from measured absorption, photoemission and detrapping energies (root mean square), which misses our bar of 0.6, though an absorption also has the attraction that these leave out. The error in a change was 1.2 eV, against 2.1 for predicting none. HSE06's thermodynamic levels in two silicate glasses failed against redox potentials in melts: under 80% of pairs were in order, and changes were worse than predicting none. A melt compensates each charge and these cells don't, and the errors follow the defect's charge, by about 1 eV for each unit.", "definitions": "A level is the Fermi level at which two relaxed charges are equal in energy, whatever barrier lies between them. A vertical level keeps the atoms of its first charge, and has no attraction between electron and hole. Each method's edges are its own highest filled and lowest empty levels of the same cell with nothing added. They can be tail states, and they and the film's own traps can lie on the miscoordinated atoms that a fast quench leaves. U is the level at which a charge gains an electron less that at which it loses one. It is given only at sites where every carrier is on or beside the defect, and the spin on the Ni changes in both steps with no bond between anions made or broken, so its mean needn't be the difference of the mean levels. A carrier counts as spread if under about half of it lies in a sphere of 15 atoms' volume. So small a cell can't hold a shallow, hydrogen-like state. A state with no unpaired electron is spin-restricted. Each method has its own state of each charge, which is the lowest that it found before any correction, except that one with a spread carrier has to be 0.7 eV lower to count, and one with a carrier trapped elsewhere 0.5 eV. Charges that weren't tried can be lower, as the film itself can trap further carriers. A bond is any contact within 0.45 Å of the covalent radii's sum that no third atom bridges at over 80°. But two cations, or two anions, that have two N or O neighbours in common count as bonded only if they share a filled orbital near the gap. Formation energies have the Fermi level at the method's own valence edge, and exchange atoms with fcc Ni. They leave out what the glass itself gained, where undoing the defect shows a gain. If the Ni held all the change, its formal valence would be the charge. An atom's spin or share is that in its Voronoi cell. Where a state lists contacts between the film's cations, two that have an N or O neighbour in common appear only if they share a filled orbital near the gap. A real bond can be missing from that list.", "charges_tried": ["+4", "+3", "+2", "+1", "0"], "site": "3 of 6", "place_angstrom": [0.61, 4.38, 7.71], "the_host_cells_atoms_by_number_of_bonds_in_r2scan": {"O": {"2": 53, "3": 22}, "Ta": {"5": 11, "6": 16, "7": 3}}, "structure_before_relaxing_made_from_the_r2scan_host": {"lattice_angstrom": [[11.624, -0.407, 0.183], [-0.397, 11.579, -0.076], [0.184, -0.077, 10.814]], "positions_angstrom": {"O1": [2.91, 5.74, 5.23], "O2": [9.47, 3.87, 9.41], "O3": [9.46, 6.57, 5.04], "O4": [4.05, 11.35, 11.11], "O5": [1.87, 8.79, 4.01], "O6": [4.8, 4.68, 3.79], "O7": [8.58, 9.22, 6.25], "O8": [9.9, 10.97, 2.96], "O9": [0.18, 5.49, 5.6], "O10": [2.19, 9.93, 1.69], "O11": [-0.23, 8.32, 6.18], "O12": [9.39, 3.57, 1.46], "O13": [-0.16, 4.14, 3.32], "O14": [2.23, 11.22, 5.72], "O15": [3.24, 1.93, 1.43], "O16": [4.48, 6.99, 6.96], "O17": [4.44, 8.81, 9.88], "O18": [5.48, 8.97, 5.09], "O19": [1.56, 3.87, 1.14], "O20": [4.92, 6.21, 9.63], "O21": [5.24, 0.93, 8.6], "O22": [9.74, 9.31, 0.92], "O23": [8.48, 1.84, 3.33], "O24": [10.16, 2.31, 7.24], "O25": [7.59, 8.34, 3.46], "O26": [4.18, 1.59, 3.75], "O27": [10.09, -0.37, 7.92], "O28": [4.41, 3.44, 9.27], "O29": [1.49, 6.33, 2.96], "O30": [11.2, 1.51, 1.53], "O31": [-0.09, 6.08, 8.19], "O32": [5.13, 4.33, 6.66], "O33": [-0.27, 8.4, 2.58], "O34": [5.94, 2.55, 2.35], "O35": [7.23, 10.84, 2.43], "O36": [6.73, 3.68, 8.77], "O37": [1.76, 13.21, -1.05], "O38": [2.32, 7.27, 9.05], "O39": [6.88, 7.98, 7.79], "O40": [6.9, 8.16, 10.64], "O41": [7.65, 4.67, 3.51], "O42": [7.25, 4.02, 0.59], "O43": [9.58, 0.05, 10.85], "O44": [4.47, 10.83, 3.06], "O45": [11.07, 4.9, 0.4], "O46": [9.02, 6.4, 2.07], "O47": [0.69, 7.58, 11.17], "O48": [9.08, 4.74, 6.98], "O49": [2.39, 8.75, 6.8], "O50": [6.99, 10.84, 4.9], "O51": [8.37, 1.56, 9.04], "O52": [4.29, 4.05, 0.85], "O53": [3.9, 2.04, 6.41], "O54": [9.53, 7.35, 7.84], "O55": [-0.35, 10.74, 5.89], "O56": [5.95, 5.96, 11.87], "O57": [0.88, 0.93, 7.91], "O58": [3.18, -1.08, 8.9], "O59": [7.08, 11.04, 7.51], "O60": [3.07, 7.34, 1.13], "O61": [5.25, 8.53, 2.11], "O62": [0.72, -0.31, 0.19], "O63": [7.61, 5.75, 9.79], "O64": [0.04, 9.92, 8.49], "O65": [0.96, 2.04, 5.49], "O66": [4.92, 9.73, 7.63], "O67": [6.52, 6.42, 5.03], "O68": [2.02, 0.41, 3.39], "O69": [6.92, -0.78, 10.13], "O70": [1.96, 4.55, 9.61], "O71": [7.03, 2.34, 6.74], "O72": [9.84, 0.5, 5.37], "O73": [8.9, 9.35, 9.11], "O74": [9.72, 6.78, 10.38], "O75": [2.49, 3.43, 3.85], "Ta76": [10.29, 7.63, 1.27], "Ta77": [10.3, 11.22, 1.13], "Ta78": [0.98, 6.12, 9.67], "Ta79": [8.75, 0.09, 3.91], "Ta80": [5.81, 4.73, 10.26], "Ta81": [4.82, 5.68, 5.52], "Ta82": [10.14, 9.24, 7.38], "Ta83": [10.43, 6.03, 6.7], "Ta84": [1.26, 9.54, 5.57], "Ta85": [11.37, 3.35, 1.74], "Ta86": [1.44, 5.05, 4.26], "Ta87": [9.15, 4.9, 10.83], "Ta88": [5.32, 2.56, 7.62], "Ta89": [5.12, -0.74, 9.55], "Ta90": [1.64, 8.18, 2.1], "Ta91": [2.95, 3.08, 10.59], "Ta92": [7.98, 7.63, 9.27], "Ta93": [4.91, 7.6, 0.51], "Ta94": [6.03, 9.7, 3.36], "Ta95": [8.53, -0.27, 9.2], "Ta96": [7.65, 3.27, 2.39], "Ta97": [1.54, -0.26, 9.19], "Ta98": [6.67, 9.5, 6.53], "Ta99": [4.18, 3.25, 2.73], "Ta100": [2.67, 1.37, 5.02], "Ta101": [3.47, 0.06, 2.2], "Ta102": [11.16, 0.83, 6.7], "Ta103": [8.04, 6.6, 3.88], "Ta104": [8.47, 3.08, 7.84], "Ta105": [3.69, 8.22, 8.07], "Ni106": [0.61, 4.38, 7.71]}}, "gap_in_hse06_ev": 4.79, "gap_in_r2scan_ev": 3.71, "levels": [{"charges": "+4/+3", "above_valence_edge_in_hse06_ev": 1.34, "below_conduction_edge_in_hse06_ev": 3.45, "above_valence_edge_in_r2scan_ev": -0.01, "notes_on_hse06": ["Here a carrier lies mainly on the film's atoms beyond the defect's first neighbours at charge +4, in a trap that the film has anyway or that the defect made."]}, {"charges": "+3/+2", "above_valence_edge_in_hse06_ev": 0.57, "below_conduction_edge_in_hse06_ev": 4.22, "above_valence_edge_in_r2scan_ev": 0.28, "notes_on_hse06": ["Here the spin changes on the atoms beside the Ni, and hardly on the Ni itself."]}, {"charges": "+2/+1", "above_valence_edge_in_hse06_ev": 3.01, "below_conduction_edge_in_hse06_ev": 1.78, "above_valence_edge_in_r2scan_ev": 2.26}, {"charges": "+1/0", "above_valence_edge_in_hse06_ev": 4.54, "below_conduction_edge_in_hse06_ev": 0.25, "above_valence_edge_in_r2scan_ev": 3.34, "notes_on_hse06": ["Here the spin changes on the atoms beside the Ni, and hardly on the Ni itself."]}, {"charges": "+4/+2", "above_valence_edge_in_hse06_ev": 0.96, "below_conduction_edge_in_hse06_ev": 3.84, "above_valence_edge_in_r2scan_ev": 0.14, "notes_on_hse06": ["Here a carrier lies mainly on the film's atoms beyond the defect's first neighbours at charge +4, in a trap that the film has anyway or that the defect made."]}], "vertical_levels": [{"from_charge": "+3", "to_charge": "+2", "above_valence_edge_in_hse06_ev": 2.81, "below_conduction_edge_in_hse06_ev": 1.98}, {"from_charge": "+2", "to_charge": "+1", "above_valence_edge_in_hse06_ev": 4.05, "below_conduction_edge_in_hse06_ev": 0.74}, {"from_charge": "+1", "to_charge": "+2", "above_valence_edge_in_hse06_ev": 2.05, "below_conduction_edge_in_hse06_ev": 2.75}, {"from_charge": "0", "to_charge": "+1", "above_valence_edge_in_hse06_ev": 3.77, "below_conduction_edge_in_hse06_ev": 1.02}], "states_in_hse06": [{"charge": "+4", "unpaired_electrons": 2, "carriers": "some trapped elsewhere in the film", "lowest_of_the_charges_tried_at_fermi_levels": "below 0.96 eV", "formation_energy_in_r2scan_ev": -3.41, "correction_included_in_hse06_ev": 1.4, "bonds_of_the_added_Ni": "O at 1.93, O at 1.95, O at 2.05, O at 2.23 Å", "new_bonds_between_anions": ["O52–O56 at 1.44 Å"], "atoms_with_most_spin": [{"atom": "Ni106", "spin": 1.8}], "trapped_pairs": [{"what": "two holes, in a new bond", "mainly_on": [{"atom": "O52", "from_the_added_atom_angstrom": 6.1, "bonds": "O at 1.44, Ta at 2.05, Ta at 2.36, Ta at 2.80 Å"}, {"atom": "O56", "from_the_added_atom_angstrom": 7.2, "bonds": "O at 1.44, Ta at 2.12, Ta at 2.16 Å"}]}], "other_minima": [{"uncorrected_energy_over_this_in_hse06_ev": 0.61, "unpaired_electrons": 4}, {"uncorrected_energy_over_this_in_hse06_ev": 0.66, "unpaired_electrons": 4, "carriers": "on or beside the defect"}, {"uncorrected_energy_over_this_in_hse06_ev": 0.94, "unpaired_electrons": 2, "carriers": "on or beside the defect"}, {"uncorrected_energy_over_this_in_hse06_ev": 1.28, "unpaired_electrons": 2, "carriers": "on or beside the defect"}], "unpaired_electrons_tried_in_either_method": [0, 2, 4], "starts": {"HSE06": 5, "r²SCAN": 36}, "largest_force_ev_per_angstrom": 0.027, "relaxed_positions_of_atoms_that_moved_over_0.15_angstrom": {"O1": [2.93, 5.19, 5.74], "O2": [9.7, 3.8, 9.37], "O4": [4.04, 11.46, 11.24], "O5": [1.82, 8.85, 4.37], "O8": [9.9, 11.18, 3.0], "O10": [2.29, 9.78, 1.9], "O13": [0.03, 4.27, 3.25], "O14": [2.09, 11.3, 5.85], "O15": [3.36, 2.57, 1.2], "O16": [4.53, 6.99, 6.81], "O17": [4.24, 8.86, 10.01], "O19": [1.56, 4.29, 0.92], "O20": [5.04, 6.33, 9.59], "O22": [10.04, 9.32, 1.18], "O28": [4.41, 3.6, 9.3], "O29": [2.06, 6.29, 3.49], "O30": [11.36, 1.62, 1.42], "O32": [5.39, 4.31, 6.71], "O33": [0.1, 7.8, 2.35], "O34": [5.95, 2.63, 2.21], "O38": [2.55, 6.86, 9.01], "O40": [6.8, 7.99, 10.75], "O44": [4.47, 10.67, 3.24], "O45": [11.03, 5.11, 0.41], "O47": [0.45, 7.78, 10.51], "O49": [2.41, 8.73, 7.11], "O52": [4.64, 4.68, 0.97], "O53": [4.01, 2.0, 6.31], "O55": [-0.5, 10.77, 5.79], "O56": [5.68, 5.74, 11.96], "O57": [0.54, 1.36, 8.1], "O58": [3.16, -0.68, 8.94], "O60": [2.96, 7.25, 1.18], "O62": [0.69, -0.28, 0.04], "O63": [7.66, 5.69, 9.58], "O64": [0.25, 10.11, 8.06], "O66": [4.88, 9.71, 7.79], "O70": [1.41, 4.22, 9.28], "O72": [9.6, 0.72, 5.42], "O74": [9.53, 6.84, 10.39], "O75": [2.5, 3.25, 3.93], "Ta76": [10.42, 7.57, 1.11], "Ta80": [5.93, 4.75, 10.06], "Ta84": [1.22, 9.6, 5.95], "Ta85": [11.45, 3.48, 1.69], "Ta86": [1.55, 4.89, 4.54], "Ta90": [1.89, 8.02, 2.59], "Ta91": [2.81, 3.26, 10.37], "Ta93": [4.71, 7.67, 0.49], "Ta94": [6.09, 9.56, 3.42], "Ta97": [1.45, -0.05, 9.1], "Ta101": [3.57, -0.19, 2.29], "Ta102": [11.06, 0.65, 6.55], "Ta105": [3.82, 8.04, 8.12], "Ni106": [-0.06, 3.31, 8.38]}}, {"charge": "+3", "unpaired_electrons": 3, "carriers": "on or beside the defect", "formation_energy_in_r2scan_ev": -3.42, "correction_included_in_hse06_ev": 1.07, "bonds_of_the_added_Ni": "O at 1.91, O at 2.00, O at 2.02, O at 2.17, O at 2.19 Å", "atoms_with_most_spin": [{"atom": "Ni106", "spin": 1.82}, {"atom": "O70", "spin": 0.85, "from_the_added_atom_angstrom": 1.9, "bonds": "Ni at 1.91, Ta at 2.06 Å"}, {"atom": "O19", "spin": 0.15, "from_the_added_atom_angstrom": 3.3, "bonds": "Ta at 1.90, Ta at 1.92 Å"}], "other_minima": [{"uncorrected_energy_over_this_in_hse06_ev": 0.1, "unpaired_electrons": 3, "carriers": "some trapped elsewhere in the film"}, {"uncorrected_energy_over_this_in_hse06_ev": 0.32, "unpaired_electrons": 1}], "unpaired_electrons_tried_in_either_method": [1, 3], "starts": {"HSE06": 5, "r²SCAN": 37}, "largest_force_ev_per_angstrom": 0.029, "relaxed_positions_of_atoms_that_moved_over_0.15_angstrom": {"O1": [2.92, 5.81, 5.05], "O4": [4.16, 11.24, 11.26], "O5": [1.96, 8.72, 3.85], "O6": [4.86, 4.44, 4.0], "O8": [9.98, 11.18, 3.02], "O10": [1.99, 10.12, 1.63], "O11": [-0.2, 8.43, 5.97], "O13": [-0.15, 4.24, 3.16], "O14": [2.3, 11.16, 6.25], "O15": [3.11, 1.8, 1.5], "O19": [1.54, 3.92, 0.78], "O22": [9.48, 9.42, 1.07], "O24": [10.58, 2.55, 7.58], "O25": [7.59, 8.26, 3.33], "O26": [3.91, 1.55, 3.8], "O29": [1.38, 6.42, 2.7], "O30": [11.23, 1.55, 1.38], "O32": [5.0, 4.34, 6.82], "O35": [7.37, 10.92, 2.49], "O37": [2.08, 12.79, -0.98], "O38": [2.0, 7.57, 8.93], "O39": [6.98, 7.91, 7.68], "O43": [9.43, 0.13, 10.85], "O45": [10.97, 4.82, 0.26], "O46": [8.91, 6.32, 1.95], "O47": [0.44, 7.96, 11.09], "O49": [2.37, 8.74, 6.54], "O51": [8.52, 1.53, 8.84], "O53": [4.02, 1.98, 6.5], "O54": [9.84, 7.4, 7.91], "O58": [3.19, -1.28, 8.91], "O60": [3.07, 7.59, 1.1], "O61": [5.36, 8.68, 1.93], "O62": [0.45, -0.38, 0.03], "O64": [0.09, 9.51, 8.56], "O65": [1.12, 1.98, 5.59], "O68": [2.22, -0.24, 3.95], "O70": [1.53, 3.51, 9.35], "O72": [9.83, 0.81, 5.53], "O74": [9.84, 6.89, 10.37], "O75": [2.42, 3.72, 3.45], "Ta76": [10.1, 7.77, 1.41], "Ta77": [10.16, 11.31, 1.12], "Ta78": [0.18, 7.67, 9.14], "Ta79": [8.83, 0.16, 4.02], "Ta82": [10.14, 9.31, 7.18], "Ta83": [10.44, 6.04, 6.52], "Ta84": [1.31, 9.71, 5.33], "Ta85": [11.35, 3.4, 1.6], "Ta86": [1.42, 5.21, 4.04], "Ta87": [9.11, 4.97, 10.97], "Ta90": [1.58, 8.3, 2.03], "Ta91": [3.0, 2.83, 10.62], "Ta100": [2.77, 1.14, 5.34], "Ta102": [11.2, 0.97, 6.8], "Ta103": [7.9, 6.52, 3.87], "Ta105": [3.56, 8.35, 7.94], "Ni106": [-0.19, 4.23, 8.92]}}, {"charge": "+2", "unpaired_electrons": 2, "carriers": "on or beside the defect", "lowest_of_the_charges_tried_at_fermi_levels": "above 0.96 eV and below 3.01 eV", "formation_energy_in_r2scan_ev": -3.14, "correction_included_in_hse06_ev": 0.56, "bonds_of_the_added_Ni": "O at 1.94, O at 1.99, O at 2.05, O at 2.21 Å", "atoms_with_most_spin": [{"atom": "Ni106", "spin": 1.79}], "other_minima": [{"uncorrected_energy_over_this_in_hse06_ev": 0.21, "unpaired_electrons": 2}, {"uncorrected_energy_over_this_in_hse06_ev": 0.44, "unpaired_electrons": 2}], "unpaired_electrons_tried_in_either_method": [0, 2], "starts": {"HSE06": 4, "r²SCAN": 23}, "largest_force_ev_per_angstrom": 0.011, "relaxed_positions_of_atoms_that_moved_over_0.15_angstrom": {"O1": [2.94, 5.18, 5.72], "O2": [9.7, 3.8, 9.48], "O5": [1.91, 8.89, 4.41], "O6": [4.62, 4.73, 3.68], "O8": [9.95, 11.15, 3.0], "O10": [2.28, 9.92, 1.94], "O13": [-0.02, 4.25, 3.29], "O14": [2.13, 11.32, 5.95], "O16": [4.59, 6.94, 6.77], "O19": [1.65, 4.07, 1.12], "O20": [4.98, 6.32, 9.51], "O22": [10.08, 9.3, 1.13], "O24": [10.24, 2.35, 7.37], "O28": [4.33, 3.6, 9.14], "O29": [2.05, 6.35, 3.46], "O30": [11.31, 1.61, 1.43], "O31": [-0.17, 5.97, 8.12], "O32": [5.49, 4.25, 6.54], "O33": [0.18, 7.91, 2.31], "O37": [1.93, 13.24, -1.12], "O38": [2.52, 6.77, 8.93], "O45": [11.09, 5.07, 0.49], "O47": [0.48, 7.71, 10.45], "O49": [2.47, 8.67, 7.15], "O57": [0.55, 1.38, 8.2], "O58": [3.19, -0.77, 8.89], "O64": [0.27, 10.11, 8.12], "O66": [4.93, 9.62, 7.74], "O67": [6.48, 6.4, 4.83], "O70": [1.47, 4.13, 9.47], "O72": [9.69, 0.78, 5.41], "O74": [9.57, 6.8, 10.39], "O75": [2.45, 3.27, 3.9], "Ta76": [10.49, 7.54, 1.09], "Ta81": [4.88, 5.53, 5.47], "Ta84": [1.29, 9.58, 6.01], "Ta86": [1.56, 4.95, 4.5], "Ta90": [1.98, 8.16, 2.58], "Ta97": [1.52, -0.05, 9.13], "Ta102": [11.08, 0.69, 6.62], "Ta105": [3.89, 7.92, 8.15], "Ni106": [-0.06, 3.31, 8.49]}}, {"charge": "+1", "unpaired_electrons": 1, "carriers": "on or beside the defect", "lowest_of_the_charges_tried_at_fermi_levels": "above 3.01 eV and below 4.54 eV", "formation_energy_in_r2scan_ev": -0.89, "correction_included_in_hse06_ev": 0.2, "bonds_of_the_added_Ni": "O at 2.01, O at 2.02, O at 2.05 Å", "atoms_with_most_spin": [{"atom": "Ni106", "spin": 0.95}], "other_minima": [{"uncorrected_energy_over_this_in_hse06_ev": 0.11, "unpaired_electrons": 1}], "unpaired_electrons_tried_in_either_method": [1, 3], "starts": {"HSE06": 3, "r²SCAN": 21}, "largest_force_ev_per_angstrom": 0.026, "relaxed_positions_of_atoms_that_moved_over_0.15_angstrom": {"O1": [2.93, 5.19, 5.69], "O5": [1.9, 8.88, 4.38], "O6": [4.64, 4.72, 3.68], "O10": [2.26, 9.92, 1.92], "O13": [-0.03, 4.28, 3.25], "O14": [2.15, 11.3, 5.91], "O16": [4.59, 6.92, 6.78], "O19": [1.6, 4.0, 1.08], "O20": [4.93, 6.32, 9.52], "O22": [10.06, 9.27, 1.12], "O24": [10.27, 2.33, 7.42], "O28": [4.35, 3.57, 9.14], "O29": [2.05, 6.34, 3.42], "O32": [5.47, 4.25, 6.53], "O33": [0.15, 7.91, 2.33], "O37": [1.91, 13.19, -1.08], "O38": [2.47, 6.83, 8.9], "O47": [0.49, 7.67, 10.48], "O49": [2.49, 8.68, 7.09], "O57": [0.74, 1.19, 8.08], "O58": [3.22, -0.83, 8.88], "O64": [0.26, 10.01, 8.17], "O67": [6.48, 6.39, 4.83], "O70": [1.62, 4.19, 9.43], "O71": [7.11, 2.24, 6.83], "O72": [9.71, 0.71, 5.43], "O74": [9.54, 6.83, 10.38], "O75": [2.46, 3.28, 3.87], "Ta76": [10.49, 7.53, 1.08], "Ta78": [0.92, 6.05, 9.51], "Ta81": [4.87, 5.53, 5.46], "Ta84": [1.29, 9.58, 5.99], "Ta86": [1.55, 4.95, 4.46], "Ta90": [1.96, 8.17, 2.55], "Ta105": [3.88, 7.93, 8.14], "Ni106": [0.28, 3.18, 8.33]}}, {"charge": "0", "unpaired_electrons": 2, "carriers": "on or beside the defect", "lowest_of_the_charges_tried_at_fermi_levels": "above 4.54 eV", "formation_energy_in_r2scan_ev": 2.45, "bonds_of_the_added_Ni": "O at 1.93, O at 1.94, O at 2.08 Å", "atoms_with_most_spin": [{"atom": "Ni106", "spin": 1.0}, {"atom": "Ta83", "spin": 0.48, "from_the_added_atom_angstrom": 2.7, "bonds": "O at 1.95, O at 1.96, O at 1.99, O at 2.03, O at 2.13, O at 2.19 Å"}], "other_minima": [{"uncorrected_energy_over_this_in_hse06_ev": 0.07, "unpaired_electrons": 2, "carriers": "some trapped elsewhere in the film"}, {"uncorrected_energy_over_this_in_hse06_ev": 0.22, "unpaired_electrons": 0}, {"uncorrected_energy_over_this_in_hse06_ev": 0.28, "unpaired_electrons": 0}, {"uncorrected_energy_over_this_in_hse06_ev": 0.57, "unpaired_electrons": 0}], "unpaired_electrons_tried_in_either_method": [0, 2], "starts": {"HSE06": 5, "r²SCAN": 18}, "largest_force_ev_per_angstrom": 0.029, "relaxed_positions_of_atoms_that_moved_over_0.15_angstrom": {"O48": [8.93, 4.69, 6.91], "Ni106": [-0.46, 4.28, 7.87]}}]}